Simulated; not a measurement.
{"series": "the step X–H → bare X + H on a nearby anion (X is the site's own atom), at the dangling bonds in a stack of HfO₂ on Ge(001)", "what_changes": "the site", "about": "These values are gathered from the members' own records, and the series may have further members that aren't given here. A pair of members is compared in the methods that have both. The methods disagree on it if two put it in opposite orders, each by more than any stated margin, and it's otherwise too close to tell if one is within that margin. Signs are counted likewise. A percentage is null where the mean size is within the margin. Agreement between methods doesn't show that they're right.", "quantities": [{"quantity": "the barrier from the start, in eV", "methods_and_checks": ["Plane-wave PAW DFT, with waves that fade out about a cutoff of 510 eV and end at 561, the one k-point (¼, ¼, ¼) and 0.01 eV of Gaussian smearing. A learned potential proposed each route, and r²SCAN and HSE06 each relaxed its ends and its elastic band, unless a member's note says otherwise. The other hybrids are single points on HSE06's path, and the other functionals on r²SCAN's. Each member has its own lowest route, so the partner atoms can differ, as well as what the series changes. A route has a start and an end. Each is this route's own local minimum, with the reactants or the products side by side, and their lowest form can lie well under it. Against 10 measured activation energies of H₂'s reaction with dangling bonds and of the H's loss, with zero-point terms, HSE06 was 0.35 eV off on average (16% of their size). That missed our marks, but beat predicting no change between like cases. The others' mean misses were: HISS 0.36 eV (17%), r²SCAN 0.39 eV (18%). At the Si and Ge of a channel, its barriers counted from H₂ in the gas were on average 0.33 eV too low (21%), and its energies to free an H atom 0.48 eV too high (18%). Some of the measured barriers count from H₂ dissolved in the oxide, which could move that first error by 0.1 eV (6%) either way. Those are all in Si, SiGe, SiC or SiO₂, and no other material's, passivant's or step's energy was checked."], "members": [{"member": "a dangling bond on Ge, backed by three Ge, at H107, 0.7 Å into the Ge from interface 2, the lower (001) face of Ge under HfO₂", "HSE06": 0.74, "HISS": 0.97, "r²SCAN": 0.67, "RPBE": 0.36}, {"member": "a dangling bond on Ge, backed by two Ge and one O, at H105, 0.4 Å into the Ge from interface 2, the lower (001) face of Ge under HfO₂", "HSE06": 0.22, "HISS": 0.32, "r²SCAN": 0.19, "RPBE": 0.05}], "agreement": {"margin": 0.05, "all methods": {"on_each_member's_sign": {"agree": 1, "disagree": 0, "too_close_to_tell": 1}, "on_each_pair's_order": {"agree": 1, "disagree": 0}}, "HISS against HSE06": {"on_each_member's_sign": {"agree": 2, "disagree": 0}, "on_each_pair's_order": {"agree": 1, "disagree": 0}, "mean_difference": 0.165, "mean_absolute_difference_as_percent_of_the_mean_size": 34.4, "mean_absolute_difference_in_changes_between_members_as_percent_of_their_mean_size": 25.0}, "r²SCAN against HSE06": {"on_each_member's_sign": {"agree": 2, "disagree": 0}, "on_each_pair's_order": {"agree": 1, "disagree": 0}, "mean_difference": -0.05, "mean_absolute_difference_as_percent_of_the_mean_size": 10.4, "mean_absolute_difference_in_changes_between_members_as_percent_of_their_mean_size": 7.7}, "RPBE against HSE06": {"on_each_member's_sign": {"agree": 1, "disagree": 0, "too_close_to_tell": 1}, "on_each_pair's_order": {"agree": 1, "disagree": 0}, "mean_difference": -0.275, "mean_absolute_difference_as_percent_of_the_mean_size": 57.3, "mean_absolute_difference_in_changes_between_members_as_percent_of_their_mean_size": 40.4}}}, {"quantity": "the reverse barrier, in eV", "methods_and_checks": ["Plane-wave PAW DFT, with waves that fade out about a cutoff of 510 eV and end at 561, the one k-point (¼, ¼, ¼) and 0.01 eV of Gaussian smearing. A learned potential proposed each route, and r²SCAN and HSE06 each relaxed its ends and its elastic band, unless a member's note says otherwise. The other hybrids are single points on HSE06's path, and the other functionals on r²SCAN's. Each member has its own lowest route, so the partner atoms can differ, as well as what the series changes. A route has a start and an end. Each is this route's own local minimum, with the reactants or the products side by side, and their lowest form can lie well under it. Against 10 measured activation energies of H₂'s reaction with dangling bonds and of the H's loss, with zero-point terms, HSE06 was 0.35 eV off on average (16% of their size). That missed our marks, but beat predicting no change between like cases. The others' mean misses were: HISS 0.36 eV (17%), r²SCAN 0.39 eV (18%). At the Si and Ge of a channel, its barriers counted from H₂ in the gas were on average 0.33 eV too low (21%), and its energies to free an H atom 0.48 eV too high (18%). Some of the measured barriers count from H₂ dissolved in the oxide, which could move that first error by 0.1 eV (6%) either way. Those are all in Si, SiGe, SiC or SiO₂, and no other material's, passivant's or step's energy was checked."], "members": [{"member": "a dangling bond on Ge, backed by three Ge, at H107, 0.7 Å into the Ge from interface 2, the lower (001) face of Ge under HfO₂", "HSE06": 1.5, "HISS": 1.71, "r²SCAN": 1.34, "RPBE": 1.09}, {"member": "a dangling bond on Ge, backed by two Ge and one O, at H105, 0.4 Å into the Ge from interface 2, the lower (001) face of Ge under HfO₂", "HSE06": 1.1, "HISS": 1.14, "r²SCAN": 0.99, "RPBE": 1.02}], "agreement": {"margin": 0.05, "all methods": {"on_each_member's_sign": {"agree": 2, "disagree": 0}, "on_each_pair's_order": {"agree": 1, "disagree": 0}}, "HISS against HSE06": {"on_each_member's_sign": {"agree": 2, "disagree": 0}, "on_each_pair's_order": {"agree": 1, "disagree": 0}, "mean_difference": 0.125, "mean_absolute_difference_as_percent_of_the_mean_size": 9.6, "mean_absolute_difference_in_changes_between_members_as_percent_of_their_mean_size": 42.5}, "r²SCAN against HSE06": {"on_each_member's_sign": {"agree": 2, "disagree": 0}, "on_each_pair's_order": {"agree": 1, "disagree": 0}, "mean_difference": -0.135, "mean_absolute_difference_as_percent_of_the_mean_size": 10.4, "mean_absolute_difference_in_changes_between_members_as_percent_of_their_mean_size": 12.5}, "RPBE against HSE06": {"on_each_member's_sign": {"agree": 2, "disagree": 0}, "on_each_pair's_order": {"agree": 1, "disagree": 0}, "mean_difference": -0.245, "mean_absolute_difference_as_percent_of_the_mean_size": 18.8, "mean_absolute_difference_in_changes_between_members_as_percent_of_their_mean_size": 82.5}}}, {"quantity": "the reaction energy, in eV", "methods_and_checks": ["Plane-wave PAW DFT, with waves that fade out about a cutoff of 510 eV and end at 561, the one k-point (¼, ¼, ¼) and 0.01 eV of Gaussian smearing. A learned potential proposed each route, and r²SCAN and HSE06 each relaxed its ends and its elastic band, unless a member's note says otherwise. The other hybrids are single points on HSE06's path, and the other functionals on r²SCAN's. Each member has its own lowest route, so the partner atoms can differ, as well as what the series changes. A route has a start and an end. Each is this route's own local minimum, with the reactants or the products side by side, and their lowest form can lie well under it. Against 10 measured activation energies of H₂'s reaction with dangling bonds and of the H's loss, with zero-point terms, HSE06 was 0.35 eV off on average (16% of their size). That missed our marks, but beat predicting no change between like cases. The others' mean misses were: HISS 0.36 eV (17%), r²SCAN 0.39 eV (18%). At the Si and Ge of a channel, its barriers counted from H₂ in the gas were on average 0.33 eV too low (21%), and its energies to free an H atom 0.48 eV too high (18%). Some of the measured barriers count from H₂ dissolved in the oxide, which could move that first error by 0.1 eV (6%) either way. Those are all in Si, SiGe, SiC or SiO₂, and no other material's, passivant's or step's energy was checked."], "members": [{"member": "a dangling bond on Ge, backed by three Ge, at H107, 0.7 Å into the Ge from interface 2, the lower (001) face of Ge under HfO₂", "HSE06": -0.76, "HISS": -0.73, "r²SCAN": -0.66, "RPBE": -0.73}, {"member": "a dangling bond on Ge, backed by two Ge and one O, at H105, 0.4 Å into the Ge from interface 2, the lower (001) face of Ge under HfO₂", "HSE06": -0.88, "HISS": -0.81, "r²SCAN": -0.8, "RPBE": -0.96}], "agreement": {"margin": 0.05, "all methods": {"on_each_member's_sign": {"agree": 2, "disagree": 0}, "on_each_pair's_order": {"agree": 1, "disagree": 0}}, "HISS against HSE06": {"on_each_member's_sign": {"agree": 2, "disagree": 0}, "on_each_pair's_order": {"agree": 1, "disagree": 0}, "mean_difference": 0.05, "mean_absolute_difference_as_percent_of_the_mean_size": 6.1, "mean_absolute_difference_in_changes_between_members_as_percent_of_their_mean_size": 33.3}, "r²SCAN against HSE06": {"on_each_member's_sign": {"agree": 2, "disagree": 0}, "on_each_pair's_order": {"agree": 1, "disagree": 0}, "mean_difference": 0.09, "mean_absolute_difference_as_percent_of_the_mean_size": 11.0, "mean_absolute_difference_in_changes_between_members_as_percent_of_their_mean_size": 16.7}, "RPBE against HSE06": {"on_each_member's_sign": {"agree": 2, "disagree": 0}, "on_each_pair's_order": {"agree": 1, "disagree": 0}, "mean_difference": -0.025, "mean_absolute_difference_as_percent_of_the_mean_size": 6.7, "mean_absolute_difference_in_changes_between_members_as_percent_of_their_mean_size": 91.7}}}, {"quantity": "the top's height over the separated reactants, with the site neutral, any molecule in the gas and any carrier at the band edge of Ge, in eV", "methods_and_checks": ["Plane-wave PAW DFT, with waves that fade out about a cutoff of 510 eV and end at 561, the one k-point (¼, ¼, ¼) and 0.01 eV of Gaussian smearing. A learned potential proposed each route, and r²SCAN and HSE06 each relaxed its ends and its elastic band, unless a member's note says otherwise. The other hybrids are single points on HSE06's path, and the other functionals on r²SCAN's. Each member has its own lowest route, so the partner atoms can differ, as well as what the series changes. A route has a start and an end. Each is this route's own local minimum, with the reactants or the products side by side, and their lowest form can lie well under it. Against 10 measured activation energies of H₂'s reaction with dangling bonds and of the H's loss, with zero-point terms, HSE06 was 0.35 eV off on average (16% of their size). That missed our marks, but beat predicting no change between like cases. The others' mean misses were: HISS 0.36 eV (17%), r²SCAN 0.39 eV (18%). At the Si and Ge of a channel, its barriers counted from H₂ in the gas were on average 0.33 eV too low (21%), and its energies to free an H atom 0.48 eV too high (18%). Some of the measured barriers count from H₂ dissolved in the oxide, which could move that first error by 0.1 eV (6%) either way. Those are all in Si, SiGe, SiC or SiO₂, and no other material's, passivant's or step's energy was checked."], "members": [{"member": "a dangling bond on Ge, backed by three Ge, at H107, 0.7 Å into the Ge from interface 2, the lower (001) face of Ge under HfO₂", "HSE06": 0.74, "HISS": 0.97, "r²SCAN": 0.67, "RPBE": 0.36}, {"member": "a dangling bond on Ge, backed by two Ge and one O, at H105, 0.4 Å into the Ge from interface 2, the lower (001) face of Ge under HfO₂", "HSE06": 0.22, "HISS": 0.32, "r²SCAN": 0.19, "RPBE": 0.05}], "agreement": {"margin": 0.05, "all methods": {"on_each_member's_sign": {"agree": 1, "disagree": 0, "too_close_to_tell": 1}, "on_each_pair's_order": {"agree": 1, "disagree": 0}}, "HISS against HSE06": {"on_each_member's_sign": {"agree": 2, "disagree": 0}, "on_each_pair's_order": {"agree": 1, "disagree": 0}, "mean_difference": 0.165, "mean_absolute_difference_as_percent_of_the_mean_size": 34.4, "mean_absolute_difference_in_changes_between_members_as_percent_of_their_mean_size": 25.0}, "r²SCAN against HSE06": {"on_each_member's_sign": {"agree": 2, "disagree": 0}, "on_each_pair's_order": {"agree": 1, "disagree": 0}, "mean_difference": -0.05, "mean_absolute_difference_as_percent_of_the_mean_size": 10.4, "mean_absolute_difference_in_changes_between_members_as_percent_of_their_mean_size": 7.7}, "RPBE against HSE06": {"on_each_member's_sign": {"agree": 1, "disagree": 0, "too_close_to_tell": 1}, "on_each_pair's_order": {"agree": 1, "disagree": 0}, "mean_difference": -0.275, "mean_absolute_difference_as_percent_of_the_mean_size": 57.3, "mean_absolute_difference_in_changes_between_members_as_percent_of_their_mean_size": 40.4}}}]}